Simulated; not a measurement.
{"formula": "Cu2MnTe4", "space_group": "Imma", "property": "relaxed structure and formation energy", "method": {"name": "r²SCAN", "program": "dft", "known_error": "On magnetic metals in our tests, it missed measured formation enthalpies by 0.08 eV per atom and volumes by 2% on average. Its competing phases and elements may have used any of our builds. Put on one zero, their energies agreed within 0.13 meV per atom in nine of ten, but about one magnetic run in fifty ended in another state."}, "notes": ["A learned potential took the relaxation's first steps, and DFT finished it. No distortion of lower symmetry was looked for, except any that an order of spins or orbitals brings, so the crystal may be unstable against one.", "The values with spin–orbit coupling rest on a further run, with no atom moved and the spins started along c. All the others leave it out.", "The hull is built from a list of measured and predicted phases of these elements, in the same method. Most of those were relaxed by a learned potential and then loosely by DFT, which in a few left the potential's cell as it was.", "In our tests the cohesive energies of 22 transition metals missed by 0.4 eV per atom on average, and a compound carries its elements' errors in proportion.", "The states at the Fermi level are averaged over about 0.1 eV.", "A label such as Cu1 counts that element's sites, in the structure's order.", "The formation energy is relative to fcc Cu, antiferromagnetic δ-Mn (lower in r²SCAN than its usual form) and trigonal Te.", "Our list of phases has no other structure of this formula, so none was compared.", "r²SCAN can give a metal moments that are too large, or that the real one lacks, and can choose the wrong order."], "structure": {"cell": {"a": 7.827, "b": 7.867, "c": 11.243}, "sites": [["Cu", "4a", 0, 0, 0], ["Cu", "4e", 0, 0.25, 0.6197], ["Mn", "4c", 0.25, 0.25, 0.25], ["Te", "8h", 0, 0.0097, 0.245], ["Te", "8i", 0.234, 0.25, 0.0082]], "relaxed_in": "r²SCAN", "before_relaxation": {"source": "a calculated one from the Alexandria database", "space_group": "Imma", "cell": {"a": 7.756, "b": 7.801, "c": 11.412}, "sites": [["Cu", "4a", 0, 0, 0], ["Cu", "4e", 0, 0.25, 0.6143], ["Mn", "4c", 0.25, 0.25, 0.25], ["Te", "8h", 0, 0.0145, 0.2496], ["Te", "8i", 0.232, 0.25, 0.016]]}}, "values": {"formation_energy_eV_per_atom": -0.169, "energy_above_hull_meV_per_atom": 61, "cohesive_energy_eV_per_atom": 3.04, "band_gap_eV": 0.0, "states_at_fermi_level_per_eV_per_atom": 0.62, "unenhanced_sommerfeld_coefficient_mJ_per_K2_per_mol_of_atoms": 1.47, "density_g_per_cm3": 6.64, "volume_Å3_per_atom": 24.72, "magnetic_order": "ferromagnetic", "kind_of_order_is_decided_in_this_method": true, "net_moment_μB_per_formula_unit": 3.28, "formation_energy_with_spin_orbit_eV_per_atom": -0.171, "band_gap_with_spin_orbit_eV": 0.0, "states_at_fermi_level_with_spin_orbit_per_eV_per_atom": 0.63, "dimensions_of_bonding": 3, "is_polar": false, "nearest_neighbours_Å": {"Cu–Te": 2.53, "Mn–Te": 2.72}, "neighbours": {"Cu1": "6 Te (4 at 2.69 and 2 at 2.76 Å) [CuTe₆ octahedron, angles 86 to 94°]", "Cu2": "4 Te (2 at 2.53 and 2 at 2.55 Å) [CuTe₄ tetrahedron]", "Mn": "6 Te at 2.72 Å [MnTe₆ octahedron, angles 87 to 93°]", "Te1": "2 Cu at 2.55 and 2.76 Å and 2 Mn at 2.72 Å", "Te2": "3 Cu (1 at 2.53 and 2 at 2.69 Å) and 1 Mn at 2.72 Å"}, "shortest_distances_of_other_pairs_Å": {"Mn–Mn": 3.91, "Cu–Cu": 3.93, "Cu–Mn": 3.95}, "lowest_mixture_of_other_formulas": [{"formula": "CuMn2Te4", "space_group": "Fd-3m", "share_of_atoms": 0.5, "formation_energy_eV_per_atom": -0.382, "structure_is_by_analogy": true}, {"formula": "CuTe", "space_group": "C2/m", "share_of_atoms": 0.429, "formation_energy_eV_per_atom": -0.091, "structure_is_from": "our own calculations"}, {"formula": "Te", "share_of_atoms": 0.071}], "energy_above_that_mixture_meV_per_atom": 61}, "notes_on_the_results": {"notes": ["Through its 6 Te, Cu1 shares edges with 2 Cu and 4 Mn, and corners with 6 Cu (Cu–Te–Cu 123 to 125°). Through its 4 Te, Cu2 shares corners with 6 Cu (Cu–Te–Cu 123 to 125°) and 6 Mn. Through its 6 Te, Mn shares edges with 4 Cu and 2 Mn, and corners with 6 Cu.", "The CuTe in the mixture lies 12 meV per atom below a measured form, which is in space group Pmmn (COD 1526237)."]}, "run_times": {"relaxation_and_ground_state": ["The learned potential PET-OMat, first guess at the structure, which DFT may not use (14 atoms): 8 s on 4 vCPUs (AMD EPYC).", "r²SCAN single point (14 atoms, 3×3×3 k-mesh, spin-polarised): 35 s on 4 vCPUs (Intel Xeon).", "r²SCAN single point, 12 runs (spin-polarised): from 10 s (14 atoms, 192 k-points, light settings) to 2.5 min (56 atoms, 48 k-points, light settings) on 16 vCPUs, summing to 9.3 min.", "r²SCAN relaxation, 4 runs (14 atoms, spin-polarised): from 30 s (5×5×5 k-mesh, 4 steps) to 96 s (5×5×5 k-mesh, 10 steps) on 16 vCPUs, summing to 4.2 min.", "r²SCAN single point with band energies (14 atoms, 245 k-points, bands at 102 k-points, spin-polarised): 44 s on 16 vCPUs (AMD EPYC).", "r²SCAN single point with density of states (14 atoms, 4×4×4 k-mesh, 8×8×8 k-mesh for the density of states, spin-polarised): 39 s on 16 vCPUs (Intel Xeon).", "r²SCAN+SOC single point with density of states (14 atoms, 4×4×4 k-mesh, 8×8×8 k-mesh for the density of states): 2.9 min on 16 vCPUs (Intel Xeon).", "Together these used 4.8 vCPU-hours."]}}